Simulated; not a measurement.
{"formula": "Rb4Mg3F10", "space_group": "I4/mmm", "property": "spin–orbit splittings at the band edges", "method": {"name": "r²SCAN with spin–orbit coupling", "program": "dft", "known_error": "In our tests on 11 semiconductors with no atom heavier than tellurium, r²SCAN's split-off energies were typically 5% under the measured ones (in Carrier and Wei, arXiv:cond-mat/0403409), while its gaps are usually too narrow, and its spin splittings have had only one test against measurement (Sakano et al., arXiv:1205.3005)."}, "notes": ["The bands, and so the gap, were made self-consistent with spin–orbit coupling, with no atom moved.", "The crystal has an inversion, which with time reversal keeps every level twofold, so no band's spins are split.", "Coordinates of k are in the reciprocal axes of the conventional cell.", "The remaining notes are on the crystal's structure and ground state.", "The gap of a halide in r²SCAN is typically 25 to 35% too narrow, by our tests."], "structure": {"cell": {"a": 4.057, "c": 30.031}, "sites": [["Rb", "4e", 0, 0, 0.2965], ["Rb", "4e", 0, 0, 0.4323], ["Mg", "2a", 0, 0, 0], ["Mg", "4e", 0, 0, 0.1353], ["F", "4c", 0, 0.5, 0], ["F", "4e", 0, 0, 0.0676], ["F", "4e", 0, 0, 0.2016], ["F", "8g", 0, 0.5, 0.1354]], "relaxed_in": "r²SCAN", "starting_structure": "a calculated one from the Alexandria database"}, "values": {"r²SCAN_gap_without_the_coupling_eV": 7.6, "r²SCAN_gap_with_the_coupling_eV": 7.59, "valence_top_at": "zone-boundary point k = (0.5, 0.5, 0)", "conduction_bottom_at": "Γ", "valence_spin_splitting_meV": 0, "valence_spin_splitting_coefficient_α_eV_Å": 0, "conduction_spin_splitting_meV": 0, "conduction_spin_splitting_coefficient_α_eV_Å": 0}, "ground_state": {"method": "r²SCAN", "program": "dft", "energy_above_hull_meV_per_atom": 0, "magnetic_order": "none"}, "notes_on_the_results": {"notes": ["Without the coupling, neither edge is a threefold level that lies clear of the other bands, so no split-off energy is given."]}, "run_times": {"this_property": ["r²SCAN+SOC single point with band energies (17 atoms, 49 k-points, with a search for the band edges over many further k-points): 13 s on 16 vCPUs (AMD EPYC)."]}}